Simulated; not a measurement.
{"formula": "Ge3N4", "space_group": "Fd-3m", "property": "surface energy and band edges", "of": {"face": "(1 0 0)", "terminations": ["half a plane of Ge, with Ge2N4 at 1.03 Å beneath it as cut", "half a plane of Ge, with Ge2N4 at 1.03 Å beneath it as cut"]}, "method": {"name": "r²SCAN on a slab, with HSE06 for the band edges that are marked so", "program": "dft", "known_error": "In our tests on ten faces, ionisation energies were on average 0.4 eV off in HSE06 and 0.8 in r²SCAN, and up to 1.1 and 1.7 too low (MgO), and seven faces' affinities 0.3 and 0.4 eV off on average, and up to 0.9 and 1.2; the surface energy is untested."}, "notes": ["The band edges are the crystal's own, and leave out the face's states in the gap, which either side may hold.", "The cut leaves half of one plane on each side, and a face that ends in a whole plane can have very different values.", "The cut breaks 17.8 Ge–N (1.89 to 1.99 Å) bonds per nm², for the two new faces together.", "The slab's two sides end in the same planes, but their atoms may lie differently, so its energy and stress are their means, and any pair of numbers has one for each.", "The slab is bare and stoichiometric. A learned potential (PET-OMat) chose its cut and starting positions, from which r²SCAN relaxed it, with its middle held. A reconstruction may have been missed.", "The remaining notes are on the crystal's structure and ground state.", "The gap in r²SCAN is typically 20 to 30% too narrow, by our tests."], "caution": "Some of these results are doubtful; see the notes after them.", "structure": {"origin_choice": 2, "cell": {"a": 8.215}, "sites": [["Ge", "8a", 0.125, 0.125, 0.125], ["Ge", "16d", 0.5, 0.5, 0.5], ["N", "32e", 0.2581, 0.2581, 0.2581]], "relaxed_in": "r²SCAN", "starting_structure": "a calculated one from the Materials Project", "slab": {"atoms": 140, "thickness_A": 20.5, "surface_cell": {"a": 5.81, "b": 11.62, "gamma": 90.0}}}, "values": {"mean_surface_energy_J_per_m2": 2.0, "ionisation_energy_eV": [6.47, 6.41], "electron_affinity_eV": [3.79, 3.72], "ionisation_energy_hse06_eV": [6.89, 6.88], "electron_affinity_hse06_eV": [3.45, 3.44], "filled_surface_states_above_valence_top_eV": 0.33, "empty_surface_states_below_conduction_bottom_eV": 2.2, "mean_tensile_surface_stress_averaged_over_directions_N_per_m": 0.8, "outer_atoms_move_out_from_slab_middle_A": [{"Ge": 0.17}, {"Ge": 0.11}]}, "ground_state": {"method": "r²SCAN", "program": "dft", "energy_above_hull_meV_per_atom": 108, "magnetic_order": "none"}, "notes_on_the_results": {"notes": ["Relaxing forms new N–N bonds of 1.87 Å.", "The slab has a gap of at most 0.2 eV, because its faces have states of their own or charge passes between them. Moments or a larger reconstruction could widen the gap and lower the energy.", "The face's states suggest that broken Ge–N bonds are left dangling, and a face that rebonds can have a far lower energy and other band edges.", "The surface stress isn't converged with thickness: a thinner slab gives 1.1 N/m.", "Another cut of this face, which the learned potential puts about as low or lower, wasn't calculated to the end or failed a check.", "The remaining notes are on the crystal's structure and ground state.", "The crystal lies 108 meV per atom above another structure of this formula, one from the Materials Project in space group P31c."]}, "run_times": {"this_property": ["The learned potential PET-OMat, first guess at the structure, which DFT may not use (14 atoms): 7 s on 4 vCPUs (AMD EPYC).", "The learned potential PET-OMat, screening and relaxations of candidate slabs, 4 runs (at most 128 atoms): from 1.7 min (1 face) to 7.1 min (8 faces) on 16 vCPUs, summing to 13 min.", "r²SCAN single point, 25 runs: from 13 s (70 atoms, 16 k-points, cell with vacuum) to 12 min (140 atoms, 60 k-points, cell with vacuum) on 16 vCPUs (AMD EPYC), summing to 48 min.", "r²SCAN single point, 13 runs: from 6 s (14 atoms, 96 k-points) to 90 s (14 atoms, 1,620 k-points) on 4 vCPUs (AMD EPYC), summing to 6.0 min.", "r²SCAN relaxation in a fixed cell, 12 runs (cell with vacuum): from 13 s (42 atoms, 9 k-points, 8 steps) to 4.1 min (140 atoms, 12 k-points, 7 steps) on 16 vCPUs (AMD EPYC), summing to 16 min.", "r²SCAN single point with band energies, 3 runs (cell with vacuum): from 1.8 min (84 atoms, 20 k-points, bands at 22 k-points) to 5.2 min (140 atoms, 15 k-points, bands at 22 k-points) on 16 vCPUs (AMD EPYC), summing to 12 min.", "r²SCAN single point with band energies (14 atoms, 4×4×4 k-mesh, bands at 1 k-point): 4 s on 4 vCPUs (AMD EPYC).", "HSE06 single point with band energies (14 atoms, 4×4×4 k-mesh, bands at 1 k-point): 9 s on 16 vCPUs (AMD EPYC 9R45).", "HSE06 single point, 4 runs (cell with vacuum): from 6.4 min (42 atoms, 16 k-points) to 68 min (84 atoms, 6 k-points) on 16 vCPUs (AMD EPYC), summing to 2.3 h.", "HSE06 single point (84 atoms, 8 k-points, cell with vacuum): 34 min on 32 vCPUs (AMD EPYC).", "Together these used 80 vCPU-hours.", "These runs were for 7 cuts of its faces together."]}}